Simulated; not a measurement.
{"formula": "K2CaCuBr5", "space_group": "Cmc2_1", "property": "orbital make-up of the electronic states", "method": {"name": "r²SCAN+rVV10, with Löwdin's projections of the states", "program": "our DFT code", "known_error": "In our tests on 61 crystals, our DFT code and VASP agreed within 0.05 eV on a centre and 1 point on a share nine times in ten, but another choice of orbitals often changes a share by 10 to 60% of itself, and typically moves a centre by 0.1 eV, or by 0.3 for an early metal's d and 0.7 for a metal's p."}, "notes": ["Our DFT code projects the states on free atoms' orbitals, made orthogonal by Löwdin's method, and our own script averages over energy, so counts and shares are approximate.", "A shell's centre is the mean energy of the middle 80% of its filled states, over all its element's atoms, and its marks are the means around their 10% and 90% points. Its count includes its share of the bonds, so a formally empty shell has one too.", "Energies are from the valence-band top, and states are counted down to −12 eV, or −17 for K 3p and Br 4p. A shell may have gaps between its marks, so its centre is a mean and needn't be a level. Weight in a distant band can pull a mark far out, and the centre too.", "The shares of the highest filled and the lowest empty state are means over any states that are degenerate with them. Those within 0.3 eV can differ, since a flatter band nearby can outweigh that state.", "The empty d shell of Ca is projected on for the shares, and not for the counts.", "The d shell of Ca is wide enough to take in part of the neighbours' states, so its weight in the filled states can be too high.", "These states are calculated without spin–orbit coupling, which would split Br 4p.", "The remaining notes are on the crystal's structure and ground state.", "r²SCAN binds monovalent Cu in halides too weakly against divalent Cu and the metal, by 0.3 to 0.5 eV for each Cu atom in our tests against measurement. So it makes the real CuCl, CuBr and CuI unstable, and halides with less Cu too stable.", "r²SCAN+rVV10 puts Cu's and Ag's filled d levels too high, so such a compound's gap is typically 1 to 2 eV too narrow, and can close."], "caution": "Some of these results are doubtful; see the notes after them.", "values": {"filled_shells": {"K 3p": {"electrons_per_atom": 6.0, "centre_eV": -13.65, "lower_mark_eV": -13.7, "upper_mark_eV": -13.5}, "Cu 3d": {"electrons_per_atom": 9.9, "centre_eV": -0.78, "lower_mark_eV": -2.7, "upper_mark_eV": -0.3}, "Br 4p": {"electrons_per_atom": 5.7, "centre_eV": -3.3, "lower_mark_eV": -4.4, "upper_mark_eV": -2.2}}, "shares_within_0.3_eV_of_the_valence_band_top_percent": {"Cu 3d": 74, "Br 4p": 24, "the rest": 2}, "shares_within_0.3_eV_of_the_conduction_band_bottom_percent": {"Br 4p": 9, "Ca 3d": 2, "Cu 3d": 1, "the rest": 88}, "shares_of_the_highest_filled_state_percent": {"Cu 3d": 67, "Br 4p": 30, "the rest": 2}, "shares_of_the_lowest_empty_state_percent": {"Br 4p": 6, "the rest": 93}}, "structure": {"cell": {"a": 4.225, "b": 18.598, "c": 13.401}, "sites": [["K", "4a", 0, 0.1159, 0], ["K", "4a", 0, 0.1201, 0.3542], ["Ca", "4a", 0, 0.1947, 0.6664], ["Cu", "4a", 0, 0.4446, 0.2641], ["Br", "4a", 0, 0.0397, 0.6719], ["Br", "4a", 0, 0.2993, 0.0194], ["Br", "4a", 0, 0.3096, 0.3171], ["Br", "4a", 0, 0.3471, 0.6768], ["Br", "4a", 0, 0.5015, 0.4243]], "relaxed_in": "r²SCAN+rVV10", "starting_structure": "a calculated one from the Alexandria database"}, "ground_state": {"method": "r²SCAN+rVV10", "program": "our DFT code", "energy_above_hull_meV_per_atom": 6, "magnetic_order": "none"}, "notes_on_the_results": {"notes": ["The highest energy at which K 3p holds most of the states is −13.41 eV, and the next band begins 8.05 eV above that.", "The rest of the states lies in shells that aren't named, such as most elements' outer s, or in no orbital, as between the atoms. At the conduction-band bottom it is so large that the named shells are a poor description. Most metals' empty p shells aren't projected on, so their neighbours' counts and shares take in part of that weight."]}, "run_times": {"this_property": ["Our DFT code, r²SCAN+rVV10 single point with density of states, 2 runs (18 atoms, 108 k-points, 980-point k-mesh for the density of states): 3.0 to 4.8 min each on 16 vCPUs (Intel Xeon).", "Of these, the runs added for the analysis of the shells (methods run: r²SCAN+rVV10) used 77 vCPU-minutes.", "Of these, the runs added for the analysis of the band edges (methods run: r²SCAN+rVV10) used 47 vCPU-minutes.", "A calculation may also rest on runs that weren't added for it."]}}